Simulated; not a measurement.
{"formula": "Pd6AuSn2", "space_group": "C2/m", "property": "electric field gradients and quadrupole couplings", "method": {"name": "r²SCAN", "program": "our DFT code", "known_error": "These runs use's own PAW data, which differ from the ground state's."}, "notes": ["The gradients are for atoms at rest. Vzz is the tensor's principal value of largest size. A coupling is the size of eQVzz/h, for the isotope's tabulated quadrupole moment Q (Stone, IAEA, INDC(NDS)-0833, 2021). A site's number counts its element's sites in the structure's order.", "Spin–orbit coupling is left out, which can move the gradients at and beside Au and Sn. In our tests it moved some heavy elements' by next to nothing, and Bi's in Bi₂Se₃ by over half."], "caution": "Some of these results are doubtful; see the notes after them.", "structure": {"cell": {"a": 7.615, "b": 4.635, "c": 8.349, "beta": 94.33}, "sites": [["Pd", "4i", 0.0011, 0, 0.3292], ["Pd", "4i", 0.3305, 0, 0.5529], ["Pd", "4i", 0.3331, 0, 0.8922], ["Au", "2a", 0, 0, 0], ["Sn", "4i", 0.3383, 0, 0.2365]], "relaxed_in": "r²SCAN", "starting_structure": "a calculated one from the Alexandria database"}, "values": {"sites": {"Pd1": {"Vzz_1e21_V_per_m2": -3.96, "asymmetry": 0.22, "isotope": "105Pd", "quadrupole_coupling_size_MHz": 63.2, "highest_NQR_line_MHz": 18.8}, "Pd2": {"Vzz_1e21_V_per_m2": 2.79, "asymmetry": 0.01, "isotope": "105Pd", "quadrupole_coupling_size_MHz": 44.5, "highest_NQR_line_MHz": 13.3}, "Pd3": {"Vzz_1e21_V_per_m2": -2.12, "asymmetry": 0.11, "isotope": "105Pd", "quadrupole_coupling_size_MHz": 33.8, "highest_NQR_line_MHz": 10.1}, "Au": {"Vzz_1e21_V_per_m2": -2.71, "asymmetry": 0.75, "Vzz_axis": "at 14° to its shortest bond (to Pd)", "isotope": "197Au", "quadrupole_coupling_size_MHz": 35.8, "highest_NQR_line_MHz": 19.5}, "Sn": {"Vzz_1e21_V_per_m2": 0.55, "asymmetry": 0.36}}}, "ground_state": {"method": "r²SCAN", "program": "our DFT code", "energy_above_hull_meV_per_atom": 58, "magnetic_order": "none"}, "notes_on_the_results": {"notes": ["By Löwdin's projections in our DFT code, Au's d orbitals hold 9.72 electrons, and dxy + dx²−y² − (dxz + dyz)/2 − dz² is 0.00, with z along the axis of Vzz. These counts move charge from anions to cations, so they compare only between sites with like neighbours, and to about 0.03 electron. A positive imbalance makes Vzz more positive, but uneven p orbitals, which aren't counted, often outweigh it.", "The gradient at Pd1, Pd2 and Pd3 is what is left of large parts that cancel. In our repeats of gradients over 0.3 × 10²¹ V/m² that passed our other checks, our DFT code's and VASP's sizes differed by over a quarter at 3 of 36 sites of Pd.", "The gradient at Au is less sure than the known error says. Those of linear gold(I) were 11 to 38% too small, and those of square-planar gold(III) up to 1.9 mm/s off, most of all where the measured one is near zero.", "At Pd1, Pd2, Pd3 and Sn, a coarser mesh of k-points may change the gradient by up to a quarter, or by 0.04 × 10²¹ V/m² where it is small."]}, "run_times": {"this_property": ["Our DFT code, r²SCAN single point with electric field gradients (9 atoms, 2,625 k-points): 24 s on 16 vCPUs (AMD EPYC).", "Our DFT code, r²SCAN single point with electric field gradients on a coarser k-mesh as a check (9 atoms, 1,296 k-points): 2.0 min on 4 vCPUs (Intel Xeon).", "Our DFT code, r²SCAN single point (9 atoms, 605 k-points): 13 s on 16 vCPUs (AMD EPYC).", "Together these used 18 vCPU-minutes."]}}